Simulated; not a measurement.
{"formula": "Mg5Ge2Bi2", "space_group": "Cmce", "property": "relaxed structure and formation energy", "method": {"name": "r²SCAN", "program": "dft", "known_error": "On compounds other than oxides and halides in our tests, it missed measured formation enthalpies by 0.06 eV per atom and volumes by 1.6% on average. Its competing phases and elements may have used any of our builds. Put on one zero, their energies agreed within 0.13 meV per atom in nine of ten, but about one magnetic run in fifty ended in another state."}, "notes": ["The values with spin–orbit coupling rest on a further run, with no atom moved. All the others leave it out.", "The hull is built from a list of measured and predicted phases of these elements, in the same method. Most of those were relaxed by a learned potential and then loosely by DFT, which in a few left the potential's cell as it was.", "Without spin–orbit coupling, which lowers free atoms of Tl, Pb, Bi and Po, the cohesive energy is too high.", "The states at the Fermi level are averaged over about 0.1 eV.", "A label such as Mg1 counts that element's sites, in the structure's order.", "The formation energy is relative to hcp Mg, diamond Ge and rhombohedral Bi.", "Our list of phases has no other structure of this formula, so none was compared."], "structure": {"cell": {"a": 15.776, "b": 6.768, "c": 7.695}, "sites": [["Mg", "4a", 0, 0, 0], ["Mg", "16g", 0.1226, 0.16, 0.3168], ["Ge", "8f", 0, 0.1299, 0.6241], ["Bi", "8d", 0.2205, 0, 0]], "relaxed_in": "r²SCAN", "before_relaxation": {"source": "a calculated one from the Alexandria database", "space_group": "Cmce", "cell": {"a": 16.194, "b": 6.838, "c": 7.61}, "sites": [["Mg", "4a", 0, 0, 0], ["Mg", "16g", 0.1217, 0.1656, 0.3181], ["Ge", "8f", 0, 0.1294, 0.6274], ["Bi", "8d", 0.2257, 0, 0]]}}, "values": {"formation_energy_eV_per_atom": -0.193, "energy_above_hull_meV_per_atom": 104, "cohesive_energy_eV_per_atom": 2.51, "band_gap_eV": 0.0, "states_at_fermi_level_per_eV_per_atom": 0.24, "unenhanced_sommerfeld_coefficient_mJ_per_K2_per_mol_of_atoms": 0.57, "density_g_per_cm3": 5.54, "volume_Å3_per_atom": 22.82, "magnetic_order": "none", "formation_energy_with_spin_orbit_eV_per_atom": -0.188, "band_gap_with_spin_orbit_eV": 0.0, "states_at_fermi_level_with_spin_orbit_per_eV_per_atom": 0.22, "dimensions_of_bonding": 3, "is_polar": false, "nearest_neighbours_Å": {"Ge–Ge": 2.6, "Mg–Ge": 2.68, "Mg–Bi": 3.05}, "neighbours": {"Mg1": "4 Ge (2 at 2.68 and 2 at 3.02 Å, the nearest two 180° apart), 8 Mg (4 at 3.30 and 4 at 3.32 Å) and 2 Bi at 3.48 Å", "Mg2": "3 Ge (1 at 2.79, 1 at 2.82 and 1 at 3.06 Å), 3 Bi (1 at 3.05, 1 at 3.08 and 1 at 3.11 Å) and 5 Mg at 3.30 to 3.56 Å", "Ge": "1 Ge at 2.60 Å and 8 Mg at 2.68 to 3.06 Å", "Bi": "7 Mg at 3.05 to 3.48 Å and 2 Bi at 3.51 Å [2 more Mg at 4.17 Å]"}, "lowest_mixture_of_other_formulas": [{"formula": "Mg3Bi2", "space_group": "Ia-3", "share_of_atoms": 0.556, "formation_energy_eV_per_atom": -0.324, "structure_is_from": "the Materials Project"}, {"formula": "Mg2Ge", "space_group": "Fm-3m", "share_of_atoms": 0.333, "formation_energy_eV_per_atom": -0.351, "structure_is_from": "the Materials Project"}, {"formula": "Ge", "share_of_atoms": 0.111}], "energy_above_that_mixture_meV_per_atom": 104}, "notes_on_the_results": {"notes": ["DFT reaches this structure both by itself and after a learned potential has taken the relaxation's first steps. No distortion of lower symmetry was looked for, except any that an order of spins or orbitals brings, so the crystal may be unstable against one.", "No moments survive from a start with parallel spins.", "Its electrons could fill whole bands, but these overlap the next by at least 0.95 eV."]}, "run_times": {"relaxation_and_ground_state": ["The learned potential PET-MAD, first guess at the structure, which DFT may not use (18 atoms): 17 s on 4 vCPUs (Intel Xeon).", "r²SCAN single point, 3 runs (18 atoms): from 12 s (96 k-points, light settings) to 22 s (36 k-points, spin-polarised) on 4 vCPUs (Intel Xeon), summing to 54 s.", "r²SCAN single point, 2 runs (18 atoms): 21 s (96 k-points, spin-polarised, light settings) and 22 s (240 k-points) on 16 vCPUs (Intel Xeon).", "r²SCAN relaxation, 4 runs (18 atoms): from 8 s (36 k-points, 7 steps) to 31 s (240 k-points, 7 steps) on 16 vCPUs, summing to 79 s.", "r²SCAN single point with band energies (18 atoms, 120 k-points, bands at 127 k-points): 16 s on 16 vCPUs (AMD EPYC).", "r²SCAN single point with density of states (18 atoms, 48 k-points, 384-point k-mesh for the density of states): 23 s on 16 vCPUs (Intel Xeon).", "r²SCAN+SOC single point with density of states (18 atoms, 48 k-points, 384-point k-mesh for the density of states): 49 s on 16 vCPUs (Intel Xeon).", "Together these used 61 vCPU-minutes."]}}